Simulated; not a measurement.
{"formula": "RbSrVF6", "space_group": "Imma", "property": "effective masses", "method": {"name": "r²SCAN+U without spin–orbit coupling or phonons, as the bare bands' conductivity masses, averaged over each edge's carriers at 300 K", "program": "The DFT code and BoltzTraP2 26.3.1"}, "notes": ["A carrier's mass is the harmonic mean over directions.", "The distance to the next band is the least at one k-point, among the states within 0.1 eV of the edge.", "The moments are held in their order, which a real crystal may have lost at 300 K. Another order, even of nearly the same energy, can halve or double a heavy mass.", "Values are capped at 50 mₑ. A heavier mass is only rough, and the interpolation's noise can make it far too light.", "These masses can depend strongly on the U, and with the same U two codes differed by a quarter in one of our tests. Real carriers in such a crystal may hop as small polarons, which are left out.", "Coordinates of k are in the reciprocal axes of the conventional cell.", "The remaining notes are on the crystal's structure and ground state.", "In our tests on five chlorides and bromides, the gap in r²SCAN with a U was up to 1.5 eV too narrow. We have tested no fluoride, whose gap may be several eV too narrow.", "r²SCAN+U can choose the wrong magnetic order, or give one to a crystal that really has none."], "caution": "Some of these results are doubtful; see the notes after them.", "values": {"electron_mass_mₑ": "over 50", "electron_masses_by_direction_mₑ": {"along c": "over 50", "along b": "over 50", "along a": "over 50"}, "electron_density_of_states_mass_mₑ": 33, "effective_density_of_conduction_states_at_300_K_per_cm3": 4.8e+21, "conduction_bottom_at": "zone-boundary point k = (0.5, 0, 0.5)", "distance_to_the_next_conduction_band_of_its_spin_eV": 1.22, "hole_mass_mₑ": "over 50", "hole_masses_by_direction_mₑ": {"along c": 44, "along a": "over 50", "along b": "over 50"}, "hole_density_of_states_mass_mₑ": 30, "effective_density_of_valence_states_at_300_K_per_cm3": 4e+21, "valence_top_at": "zone-boundary point k = (0.5, 0, 0.5)", "distance_to_the_next_valence_band_of_its_spin_eV": 0.01}, "structure": {"cell": {"a": 7.5, "b": 7.878, "c": 10.164}, "sites": [["Rb", "4e", 0, 0.25, 0.5948], ["Sr", "4a", 0, 0, 0], ["V", "4c", 0.25, 0.25, 0.25], ["F", "4e", 0, 0.25, 0.1783], ["F", "4e", 0, 0.25, 0.8727], ["F", "16j", 0.2123, 0.079, 0.3798]], "relaxed_in": "r²SCAN+U (U = 1 eV on V)", "starting_structure": "a calculated one from the Alexandria database"}, "ground_state": {"method": "r²SCAN+U", "program": "dft", "energy_above_hull_meV_per_atom": 23, "magnetic_order": "antiferromagnetic", "kind_of_order_is_decided_in_this_method": false}, "notes_on_the_results": {"notes": ["The conduction band comes within 0.02 eV of its bottom at the zone-boundary point k = (0, 0, 1) too.", "Electrons, whose edge lies at the zone-boundary point k = (0.5, 0, 0.5): 480 mₑ along c, 750 along b and 860 along a, with a harmonic mean of 650. Their band comes within 0.02 eV of that edge at the zone-boundary point k = (0, 0, 1), where the gap counts as direct. Their density-of-states mass, with all bands and valleys, is 33.1 mₑ. At the edge's own wavevector, the next band of its spin lies 1.25 eV higher. Among the states within 0.1 eV of the edge, that vertical distance falls to about 1.22 eV.", "The valence band comes within 0.02 eV of its top at the zone-boundary point k = (0, 0, 1) too.", "Holes, whose edge lies at the zone-boundary point k = (0.5, 0, 0.5): 43.7 mₑ along c, 60 along a and 77 along b, with a harmonic mean of 57. Their band comes within 0.02 eV of that edge at the zone-boundary point k = (0, 0, 1), where the gap counts as direct. Their density-of-states mass, with all bands and valleys, is 29.6 mₑ. At the edge's own wavevector, the next band of its spin lies 0.02 eV lower. Among the states within 0.1 eV of the edge, that vertical distance falls to about 0.01 eV.", "The gap of these bands, 2.12 eV, is well under HSE06's, 3.87, but HSE06 can overstate the gaps of such compounds, so either may be the nearer.", "The remaining notes are on the crystal's structure and ground state.", "The magnetic order is undecided, since the lowest states are too close to rank with confidence.", "The gap depends on the order: in r²SCAN+U and on the same k-points, another state, with a net moment of 2.0 μB per formula unit, has a gap that is 0.22 eV narrower."], "on_the_method": {"known_error": "We have no test on magnets or on bands as narrow as its electrons' and holes', whose masses depend strongly on the functional and the U, and whose real carriers often hop as small polarons."}}, "run_times": {"this_property": ["r²SCAN+U single point with band energies, 4 runs (18 atoms, 5×5×5 k-mesh, spin-polarised): from 15 s (bands at 35 k-points) to 65 s (bands at 320 k-points) on 16 vCPUs, summing to 2.6 min.", "BoltzTraP2, band interpolation and Boltzmann transport (18 atoms, 6 bands, 64 irreducible k-points): 3 s on 4 vCPUs (AMD EPYC).", "Together these used 42 vCPU-minutes."]}}